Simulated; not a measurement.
{"formula": "Li2FeScO4", "space_group": "Imma", "property": "relaxed structure and formation energy", "method": {"name": "r²SCAN+U (U = 2.5 eV on Fe)", "program": "dft", "known_error": "On oxides and halides with a U in our tests, it missed measured formation enthalpies by 0.03 eV per atom and volumes by 1% on average. Its competing phases and elements may have used any of our builds. Put on one zero, their energies agreed within 0.13 meV per atom in nine of ten, but about one magnetic run in fifty ended in another state."}, "notes": ["A learned potential took the relaxation's first steps, and DFT finished it. No distortion of lower symmetry was looked for, except any that an order of spins or orbitals brings, so the crystal may be unstable against one.", "The hull is built from a list of measured and predicted phases of these elements, in the same method. Most of those were relaxed by a learned potential and then loosely by DFT, which in a few left the potential's cell as it was.", "The energies of the metals with a U, and of O₂, F₂ and Cl₂, each have a shift that is fitted to measured formation enthalpies.", "A label such as Li1 counts that element's sites, in the structure's order.", "The formation energy is relative to bcc Li, Fe's fitted energy, hcp Sc (ferromagnetic in r²SCAN, unlike the real metal; the moments lower that metal by about 40 meV per Sc atom) and O₂'s fitted energy.", "Our list of phases has no other structure of this formula, so none was compared.", "Its gap is called direct or indirect in the zone of the magnetic cell, which is twice as large as the crystal's primitive cell and folds its bands.", "In our tests on oxides, the gap in r²SCAN with a U missed measured ones by 0.5 eV on average, and was about as often too wide as too narrow.", "r²SCAN+U can choose the wrong magnetic order, or give one to a crystal that really has none."], "values": {"formation_energy_eV_per_atom": -2.588, "energy_above_hull_meV_per_atom": 47, "band_gap_eV": 2.13, "gap_is_direct": true, "least_direct_gap_eV": 2.13, "density_g_per_cm3": 3.84, "volume_Å3_per_atom": 9.65, "magnetic_order": "antiferromagnetic", "kind_of_order_is_decided_in_this_method": true, "net_moment_μB_per_formula_unit": 0.0, "dimensions_of_bonding": 3, "is_polar": false, "nearest_neighbours_Å": {"Fe–O": 2.05, "Sc–O": 2.09, "Li–O": 2.15}, "neighbours": {"Li1": "6 O (2 at 2.15 and 4 at 2.18 Å) [LiO₆ octahedron, angles 86 to 94°]", "Li2": "6 O (2 at 2.19 and 4 at 2.21 Å) [LiO₆ octahedron, angles 85 to 95°]", "Fe": "6 O (2 at 2.05 and 4 at 2.06 Å) [FeO₆ octahedron, angles 87 to 93°]", "Sc": "6 O (4 at 2.09 and 2 at 2.10 Å) [ScO₆ octahedron, angles 86 to 94°]", "O1": "2 Fe at 2.06 Å, 1 Sc at 2.10 Å and 3 Li (1 at 2.15 and 2 at 2.21 Å)", "O2": "1 Fe at 2.05 Å, 2 Sc at 2.09 Å and 3 Li (2 at 2.18 and 1 at 2.19 Å)"}, "shortest_distances_of_other_pairs_Å": {"Li–Li": 2.98, "Li–Sc": 2.98, "Fe–Fe": 2.98, "Li–Fe": 3.01, "Fe–Sc": 3.01, "Sc–Sc": 3.05}, "lowest_mixture_of_other_formulas": [{"formula": "LiFeO2", "space_group": "I4_1/amd", "share_of_atoms": 0.5, "formation_energy_eV_per_atom": -1.949, "structure_is_from": "the Materials Project"}, {"formula": "LiScO2", "space_group": "I4_1/amd", "share_of_atoms": 0.5, "formation_energy_eV_per_atom": -3.321, "structure_is_from": "the Materials Project"}], "energy_above_that_mixture_meV_per_atom": 47}, "structure": {"cell": {"a": 5.966, "b": 6.103, "c": 8.48}, "sites": [["Li", "4a", 0, 0, 0], ["Li", "4c", 0.25, 0.25, 0.25], ["Fe", "4d", 0.25, 0.25, 0.75], ["Sc", "4b", 0, 0, 0.5], ["O", "8h", 0, 0.0182, 0.7471], ["O", "8i", 0.2397, 0.25, 0.5081]], "relaxed_in": "r²SCAN+U (U = 2.5 eV on Fe)", "before_relaxation": {"source": "a calculated one, made by putting other elements into a structure from the Materials Project or the Crystallography Open Database and relaxing it with the learned potential PET-OMat", "space_group": "Imma", "cell": {"a": 6.027, "b": 6.127, "c": 8.61}, "sites": [["Li", "4a", 0, 0, 0], ["Li", "4c", 0.25, 0.25, 0.25], ["Fe", "4d", 0.25, 0.25, 0.75], ["Sc", "4b", 0, 0, 0.5], ["O", "8h", 0, 0.018, 0.7462], ["O", "8i", 0.2398, 0.25, 0.5087]]}}, "notes_on_the_results": {"notes": ["Through its 6 O, Li1 shares edges with 6 Li, 4 Fe and 2 Sc, and corners with 6 Sc. Through its 6 O, Li2 shares edges with 6 Li, 2 Fe and 4 Sc, and corners with 6 Fe. Through its 6 O, Fe shares edges with 6 Li, 2 Fe and 4 Sc, and corners with 6 Li. Through its 6 O, Sc shares edges with 6 Li, 4 Fe and 2 Sc, and corners with 6 Li.", "Occupations of the d shells' natural orbitals, out of 1 for each spin, with U = 2.5 eV on Fe: Fe, majority 1.00 × 3, 0.99 × 2 and minority 0.27 × 2, 0.10, 0.09, 0.08."]}, "run_times": {"relaxation_and_ground_state": ["r²SCAN+U single point, 13 runs: from 5 s (16 atoms, 48 k-points, spin-polarised, light settings) to 28 s (32 atoms, 24 k-points, spin-polarised, light settings) on 4 vCPUs, summing to 2.6 min.", "r²SCAN+U single point, 2 runs (spin-polarised, light settings): 8 s (32 atoms, 32 k-points) and 11 s (64 atoms, 12 k-points) on 16 vCPUs (AMD EPYC).", "r²SCAN+U single point (32 atoms, 144 k-points, spin-polarised): 4 s on one H100 GPU.", "r²SCAN+U relaxation (16 atoms, 4×4×4 k-mesh, spin-polarised, 5 steps): 26 s on 4 vCPUs (Intel Xeon Platinum 8259CL).", "r²SCAN+U single point with band energies, 2 runs (32 atoms, 144 k-points, spin-polarised): 20 s (bands at 72 k-points) and 34 s (bands at 8 k-points) on 16 vCPUs.", "Together these used 32 vCPU-minutes and 4 s of an H100."]}}